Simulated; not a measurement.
{"series": "Core levels after adsorption of the compounds SiX4 on bare MgO(100)", "what_changes": "the ligands", "about": "These values are gathered from the members' own records, and the series may have further members that aren't given here. A pair of members is compared in the methods that have both. The methods disagree on it if two put it in opposite orders, each by more than any stated margin, and it's otherwise too close to tell if one is within that margin. Signs are counted likewise. A percentage is null where the mean size is within the margin. Agreement between methods doesn't show that they're right.", "quantities": [{"quantity": "Si 2p3/2 binding energy from the clean face's vacuum level, in eV", "methods_and_checks": ["Plane-wave PAW DFT in VASP 6.6.1, as the difference of total energies with and without a core hole, corrected on a surface for the hole's periodic images. Each functional takes the same structure, which r²SCAN+rVV10 in our DFT code relaxed, mostly from a learned potential's proposal. Each element's binding energies are tied to one measured line, so the functionals' agreement on their size shows little, and it's their changes between members that test them. The runs have a frozen core, and on our test molecules r²SCAN's 2p shifts of Al, Si, P and S were on average 6 to 7% larger than all-electron PySCF's, by up to 0.6 eV, and some metals' were off by as large a share or more. A small shift whose initial- and final-state parts nearly cancel can be off by a larger one. A member with unlike atoms of an element gives the sort that its note names. Unless the quantity names an element, that atom can be of another element from one member to the next, as the one that binds comes first. Outside metals each face has its own zero, its vacuum level, so a change of binding energy between faces includes that of their potentials, and spectra wouldn't show it as it stands. Members can differ in their site and coverage, and their own records have the known errors."], "members": [{"member": "SiF4", "note": "2p3/2 of Si in SiF4, bonded to 4 F, and to O of the surface; its sort is unchecked against measurements", "r²SCAN": 108.87, "HSE06": 108.88, "PBEsol": 108.54}, {"member": "SiCl4", "note": "2p3/2 of Si in SiCl4, bonded to 4 Cl, and to O of the surface; its sort is unchecked against measurements", "r²SCAN": 107.97, "HSE06": 108.05, "PBEsol": 107.73}, {"member": "Si(OEt)4", "note": "2p3/2 of Si in Si(OEt)4, bonded to 4 O, and to O of the surface; its sort is unchecked against measurements", "r²SCAN": 107.12, "HSE06": 107.12, "PBEsol": 106.91}], "agreement": {"margin": 0.1, "all methods": {"on_each_member's_sign": {"agree": 3, "disagree": 0}, "on_each_pair's_order": {"agree": 3, "disagree": 0}}, "HSE06 against r²SCAN": {"on_each_member's_sign": {"agree": 3, "disagree": 0}, "on_each_pair's_order": {"agree": 3, "disagree": 0}, "mean_difference": 0.03, "mean_absolute_difference_as_percent_of_the_mean_size": 0.0, "mean_absolute_difference_in_changes_between_members_as_percent_of_their_mean_size": 4.6}, "PBEsol against r²SCAN": {"on_each_member's_sign": {"agree": 3, "disagree": 0}, "on_each_pair's_order": {"agree": 3, "disagree": 0}, "mean_difference": -0.26, "mean_absolute_difference_as_percent_of_the_mean_size": 0.2, "mean_absolute_difference_in_changes_between_members_as_percent_of_their_mean_size": 6.9}}}, {"quantity": "shift of the named atom's line from the free molecule's, in eV", "methods_and_checks": ["Plane-wave PAW DFT in VASP 6.6.1, as the difference of total energies with and without a core hole, corrected on a surface for the hole's periodic images. Each functional takes the same structure, which r²SCAN+rVV10 in our DFT code relaxed, mostly from a learned potential's proposal. Each element's binding energies are tied to one measured line, so the functionals' agreement on their size shows little, and it's their changes between members that test them. The runs have a frozen core, and on our test molecules r²SCAN's 2p shifts of Al, Si, P and S were on average 6 to 7% larger than all-electron PySCF's, by up to 0.6 eV, and some metals' were off by as large a share or more. A small shift whose initial- and final-state parts nearly cancel can be off by a larger one. A member with unlike atoms of an element gives the sort that its note names. Unless the quantity names an element, that atom can be of another element from one member to the next, as the one that binds comes first. Outside metals each face has its own zero, its vacuum level, so a change of binding energy between faces includes that of their potentials, and spectra wouldn't show it as it stands. Members can differ in their site and coverage, and their own records have the known errors."], "members": [{"member": "SiF4", "note": "2p3/2 of Si in SiF4, bonded to 4 F, and to O of the surface; counted from free SiF4's Si bonded to 4 F; its sort is unchecked against measurements", "r²SCAN": -3.0, "HSE06": -3.09, "PBEsol": -3.05}, {"member": "SiCl4", "note": "2p3/2 of Si in SiCl4, bonded to 4 Cl, and to O of the surface; counted from free SiCl4's Si bonded to 4 Cl; its sort is unchecked against measurements", "r²SCAN": -2.23, "HSE06": -2.23, "PBEsol": -2.26}, {"member": "Si(OEt)4", "note": "2p3/2 of Si in Si(OEt)4, bonded to 4 O, and to O of the surface; counted from free Si(OEt)4's Si bonded to 4 O; its sort is unchecked against measurements", "r²SCAN": -0.39, "HSE06": -0.42, "PBEsol": -0.45}], "agreement": {"margin": 0.1, "all methods": {"on_each_member's_sign": {"agree": 3, "disagree": 0}, "on_each_pair's_order": {"agree": 3, "disagree": 0}}, "HSE06 against r²SCAN": {"on_each_member's_sign": {"agree": 3, "disagree": 0}, "on_each_pair's_order": {"agree": 3, "disagree": 0}, "mean_difference": -0.04, "mean_absolute_difference_as_percent_of_the_mean_size": 2.1, "mean_absolute_difference_in_changes_between_members_as_percent_of_their_mean_size": 3.4}, "PBEsol against r²SCAN": {"on_each_member's_sign": {"agree": 3, "disagree": 0}, "on_each_pair's_order": {"agree": 3, "disagree": 0}, "mean_difference": -0.0467, "mean_absolute_difference_as_percent_of_the_mean_size": 2.5, "mean_absolute_difference_in_changes_between_members_as_percent_of_their_mean_size": 1.1}}}, {"quantity": "shift from the substrate's own line, of a surface atom that the species has changed, in eV", "methods_and_checks": ["Plane-wave PAW DFT in VASP 6.6.1, as the difference of total energies with and without a core hole, corrected on a surface for the hole's periodic images. Each functional takes the same structure, which r²SCAN+rVV10 in our DFT code relaxed, mostly from a learned potential's proposal. Each element's binding energies are tied to one measured line, so the functionals' agreement on their size shows little, and it's their changes between members that test them. The runs have a frozen core, and on our test molecules r²SCAN's 2p shifts of Al, Si, P and S were on average 6 to 7% larger than all-electron PySCF's, by up to 0.6 eV, and some metals' were off by as large a share or more. A small shift whose initial- and final-state parts nearly cancel can be off by a larger one. A member with unlike atoms of an element gives the sort that its note names. Unless the quantity names an element, that atom can be of another element from one member to the next, as the one that binds comes first. Outside metals each face has its own zero, its vacuum level, so a change of binding energy between faces includes that of their potentials, and spectra wouldn't show it as it stands. Members can differ in their site and coverage, and their own records have the known errors."], "members": [{"member": "SiF4", "note": "2p3/2 of surface Mg bonded to 5 O, and to F of the species; its sort is unchecked against measurements", "r²SCAN": 0.96, "HSE06": 1.01, "PBEsol": 0.95}, {"member": "SiCl4", "note": "2p3/2 of surface Mg bonded to 5 O, and to Cl of the species; its sort is unchecked against measurements", "r²SCAN": 0.88, "HSE06": 0.91, "PBEsol": 0.85}, {"member": "Si(OEt)4", "note": "2p3/2 of surface Mg bonded to 5 O, and to O of the species; its sort is unchecked against measurements", "r²SCAN": 0.61, "HSE06": 0.66, "PBEsol": 0.6}], "agreement": {"margin": 0.1, "all methods": {"on_each_member's_sign": {"agree": 3, "disagree": 0}, "on_each_pair's_order": {"agree": 2, "disagree": 0, "too_close_to_tell": 1}}, "HSE06 against r²SCAN": {"on_each_member's_sign": {"agree": 3, "disagree": 0}, "on_each_pair's_order": {"agree": 2, "disagree": 0, "too_close_to_tell": 1}, "mean_difference": 0.0433, "mean_absolute_difference_as_percent_of_the_mean_size": 5.3, "mean_absolute_difference_in_changes_between_members_as_percent_of_their_mean_size": 5.7}, "PBEsol against r²SCAN": {"on_each_member's_sign": {"agree": 3, "disagree": 0}, "on_each_pair's_order": {"agree": 2, "disagree": 0, "too_close_to_tell": 1}, "mean_difference": -0.0167, "mean_absolute_difference_as_percent_of_the_mean_size": 2.0, "mean_absolute_difference_in_changes_between_members_as_percent_of_their_mean_size": 5.7}}}]}